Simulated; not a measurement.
{"formula": "La3Ru2Ga9", "space_group": "Immm", "property": "relaxed structure and formation energy", "method": {"name": "r²SCAN", "program": "dft", "known_error": "On alloys and other crystals with few anions or none in our tests, it missed measured formation enthalpies by 0.05 eV per atom and volumes by 1.5% on average. Its competing phases and elements may have used any of our builds. Put on one zero, their energies agreed within 0.13 meV per atom in nine of ten, but about one magnetic run in fifty ended in another state."}, "notes": ["A learned potential took the relaxation's first steps, and DFT finished it. No distortion of lower symmetry was looked for, except any that an order of spins or orbitals brings, so the crystal may be unstable against one.", "The hull is built from a list of measured and predicted phases of these elements, in the same method. Most of those were relaxed by a learned potential and then loosely by DFT, which in a few left the potential's cell as it was.", "In our tests the cohesive energies of 22 transition metals missed by 0.4 eV per atom on average, and a compound carries its elements' errors in proportion.", "The states at the Fermi level are averaged over about 0.1 eV.", "A label such as La1 counts that element's sites, in the structure's order.", "The formation energy is relative to double hcp La, hcp Ru and α-Ga.", "Our list of phases has no other structure of this formula, so none was compared."], "structure": {"cell": {"a": 4.362, "b": 9.558, "c": 12.897}, "sites": [["La", "2a", 0, 0, 0], ["La", "4i", 0, 0, 0.3005], ["Ru", "4h", 0, 0.1777, 0.5], ["Ga", "2d", 0.5, 0, 0.5], ["Ga", "8l", 0, 0.282, 0.1265], ["Ga", "8l", 0, 0.3583, 0.3485]], "relaxed_in": "r²SCAN", "before_relaxation": {"source": "a calculated one from the Alexandria database", "space_group": "Immm", "cell": {"a": 4.405, "b": 9.601, "c": 12.925}, "sites": [["La", "2a", 0, 0, 0], ["La", "4i", 0, 0, 0.3012], ["Ru", "4h", 0, 0.177, 0.5], ["Ga", "2d", 0.5, 0, 0.5], ["Ga", "8l", 0, 0.2818, 0.1271], ["Ga", "8l", 0, 0.3591, 0.3476]]}}, "values": {"formation_energy_eV_per_atom": -0.609, "energy_above_hull_meV_per_atom": 63, "cohesive_energy_eV_per_atom": 4.18, "band_gap_eV": 0.0, "states_at_fermi_level_per_eV_per_atom": 0.25, "unenhanced_sommerfeld_coefficient_mJ_per_K2_per_mol_of_atoms": 0.6, "density_g_per_cm3": 7.7, "volume_Å3_per_atom": 19.2, "magnetic_order": "none", "dimensions_of_bonding": 3, "is_polar": false, "nearest_neighbours_Å": {"Ga–Ga": 2.58, "Ru–Ga": 2.61, "La–Ru": 3.08, "La–Ga": 3.15}, "neighbours": {"La1": "12 Ga (4 at 3.15 and 8 at 3.23 Å), 4 Ru at 3.77 Å and 2 La at 3.88 Å", "La2": "2 Ru at 3.08 Å, 14 Ga at 3.16 to 3.51 Å and 1 La at 3.88 Å", "Ru": "8 Ga (2 at 2.61, 4 at 2.75 and 2 at 2.76 Å) and 2 La at 3.08 Å", "Ga1": "4 Ga at 2.65 Å, 4 Ru at 2.76 Å and 4 La at 3.37 Å", "Ga2": "5 Ga at 2.58 to 3.26 Å, 2 Ru at 2.75 Å and 4 La (1 at 3.15, 2 at 3.16 and 1 at 3.51 Å)", "Ga3": "4 Ga (2 at 2.58, 1 at 2.71 and 1 at 2.95 Å), 1 Ru at 2.61 Å and 5 La (2 at 3.21, 2 at 3.23 and 1 at 3.48 Å)"}, "shortest_distances_of_other_pairs_Å": {"Ru–Ru": 3.4}, "lowest_mixture_of_other_formulas": [{"formula": "LaGa2", "space_group": "P6/mmm", "share_of_atoms": 0.536, "formation_energy_eV_per_atom": -0.819, "structure_is_from": "the Materials Project"}, {"formula": "RuGa2", "space_group": "Fddd", "share_of_atoms": 0.321, "formation_energy_eV_per_atom": -0.439, "structure_is_from": "the Materials Project"}, {"formula": "LaRuGa2", "space_group": "Pnma", "share_of_atoms": 0.143, "formation_energy_eV_per_atom": -0.643, "structure_is_from": "OQMD"}], "energy_above_that_mixture_meV_per_atom": 63}, "notes_on_the_results": {"notes": ["No lower state came from starting with parallel or opposed spins.", "Its electrons could fill whole bands, but these overlap the next by at least 0.74 eV."]}, "run_times": {"relaxation_and_ground_state": ["The learned potential PET-MAD, first guess at the structure, which DFT may not use (14 atoms): 15 s on 4 vCPUs (AMD EPYC).", "r²SCAN single point, 5 runs (14 atoms): from 13 s (135 k-points, light settings) to 25 s (40 k-points, spin-polarised) on 4 vCPUs (AMD EPYC), summing to 84 s.", "r²SCAN single point, 9 runs: from 8 s (14 atoms, 135 k-points, spin-polarised, light settings) to 27 s (28 atoms, 96 k-points, spin-polarised, light settings) on 16 vCPUs (AMD EPYC), summing to 2.1 min.", "r²SCAN relaxation (14 atoms, 135 k-points, 5 steps): 13 s on 16 vCPUs (AMD EPYC).", "r²SCAN single point with band energies (14 atoms, 160 k-points, bands at 135 k-points): 21 s on 16 vCPUs (AMD EPYC).", "Together these used 50 vCPU-minutes."]}}